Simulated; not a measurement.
{"formula": "V4CrCo", "space_group": "P4/mmm", "property": "relaxed structure and formation energy", "method": {"name": "r²SCAN", "program": "dft", "known_error": "On magnetic metals in our tests, it missed measured formation enthalpies by 0.08 eV per atom and volumes by 2% on average. Its competing phases and elements may have used any of our builds. Put on one zero, their energies agreed within 0.13 meV per atom in nine of ten, but about one magnetic run in fifty ended in another state."}, "notes": ["A learned potential took the relaxation's first steps, and DFT finished it. No distortion of lower symmetry was looked for, except any that an order of spins or orbitals brings, so the crystal may be unstable against one.", "The hull is built from a list of measured and predicted phases of these elements, in the same method. Most of those were relaxed by a learned potential and then loosely by DFT, which in a few left the potential's cell as it was.", "In our tests the cohesive energies of 22 transition metals missed by 0.4 eV per atom on average, and a compound carries its elements' errors in proportion.", "The states at the Fermi level are averaged over about 0.1 eV.", "A label such as V1 counts that element's sites, in the structure's order.", "The formation energy is relative to bcc V, antiferromagnetic bcc Cr and ferromagnetic fcc Co (lower in r²SCAN than its usual form).", "Our list of phases has no other structure of this formula, so none was compared.", "r²SCAN puts the magnetic metals Cr, Fe and Co too low in energy beside many of their compounds, so one that has been made can seem unstable, most of all where that element is among its competing phases. In our tests, the formation energies of CoSb, Co₂P, Zr₂Co, HfCo₂, FeGe, FeSi and Cr₃Si lay about 0.1 to 0.2 eV per atom above measured ones, but those of Pt's alloys with Cr or Fe (CrPt₃, FePt, FePt₃ and Fe₃Pt) lay about as far below.", "r²SCAN can give a metal moments that are too large, or that the real one lacks, and can choose the wrong order."], "values": {"formation_energy_eV_per_atom": -0.057, "energy_above_hull_meV_per_atom": 50, "cohesive_energy_eV_per_atom": 4.54, "band_gap_eV": 0.0, "states_at_fermi_level_per_eV_per_atom": 0.75, "unenhanced_sommerfeld_coefficient_mJ_per_K2_per_mol_of_atoms": 1.78, "density_g_per_cm3": 6.94, "volume_Å3_per_atom": 12.56, "magnetic_order": "ferrimagnetic", "kind_of_order_is_decided_in_this_method": true, "net_moment_μB_per_formula_unit": 0.68, "dimensions_of_bonding": 3, "is_polar": false, "nearest_neighbours_Å": {"V–Cr": 2.51, "V–Co": 2.52}, "neighbours": {"V1": "4 Co at 2.52 Å, 9 V (4 at 2.58, 1 at 2.90 and 4 at 2.91 Å) and 1 Cr at 2.99 Å", "V2": "4 Cr at 2.51 Å, 9 V (4 at 2.58, 1 at 2.89 and 4 at 2.91 Å) and 1 Co at 3.00 Å", "Cr": "10 V (8 at 2.51 and 2 at 2.99 Å) and 4 Cr at 2.91 Å", "Co": "10 V (8 at 2.52 and 2 at 3.00 Å) and 4 Co at 2.91 Å"}, "lowest_mixture_of_other_formulas": [{"formula": "V3Co", "space_group": "Pm-3n", "share_of_atoms": 0.667, "formation_energy_eV_per_atom": -0.16, "structure_is_from": "the Materials Project"}, {"formula": "Cr", "share_of_atoms": 0.167}, {"formula": "V", "share_of_atoms": 0.167}], "energy_above_that_mixture_meV_per_atom": 50}, "structure": {"cell": {"a": 2.911, "c": 8.888}, "sites": [["V", "2g", 0, 0, 0.3367], ["V", "2h", 0.5, 0.5, 0.1624], ["Cr", "1a", 0, 0, 0], ["Co", "1d", 0.5, 0.5, 0.5]], "relaxed_in": "r²SCAN", "before_relaxation": {"source": "a calculated one from the Alexandria database", "space_group": "P4/mmm", "cell": {"a": 2.925, "c": 8.793}, "sites": [["V", "2g", 0, 0, 0.3363], ["V", "2h", 0.5, 0.5, 0.1644], ["Cr", "1a", 0, 0, 0], ["Co", "1d", 0.5, 0.5, 0.5]]}}, "run_times": {"relaxation_and_ground_state": ["The learned potential PET-OMat, first guess at the structure, which DFT may not use (6 atoms): 9 s on 4 vCPUs (AMD EPYC).", "r²SCAN single point, 2 runs (6 atoms, spin-polarised): 22 s (128 k-points) and 34 s (384 k-points, light settings) on 4 vCPUs (AMD EPYC).", "r²SCAN relaxation (6 atoms, 486 k-points, spin-polarised, 7 steps): 29 s on 4 vCPUs (AMD EPYC).", "r²SCAN relaxation (6 atoms, 432 k-points, spin-polarised, 8 steps): 11 s on 16 vCPUs (AMD EPYC).", "r²SCAN single point, 40 runs: from 7 s (6 atoms, 432 k-points, light settings) to 30 s (12 atoms, 216 k-points, spin-polarised, light settings) on 4 vCPUs (AMD EPYC), summing to 11 min.", "r²SCAN single point, 4 runs (12 atoms, 200 k-points, spin-polarised, light settings): 6 to 11 s each on 16 vCPUs (AMD EPYC), summing to 38 s.", "r²SCAN single point with band energies (6 atoms, 1,152 k-points, bands at 256 k-points, spin-polarised): 13 s on 16 vCPUs (AMD EPYC).", "Together these used 69 vCPU-minutes."]}}